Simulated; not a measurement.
{"formula": "Sr4La2MgRu2O12", "space_group": "P4/nmm", "property": "orbital make-up of the electronic states", "method": {"name": "r²SCAN, with Löwdin's projections of the states", "program": "our DFT code", "known_error": "In our tests on 61 crystals, our DFT code and VASP agreed within 0.05 eV on a centre and 1 point on a share nine times in ten, but another choice of orbitals often changes a share by 10 to 60% of itself, and typically moves a centre by 0.1 eV, or by 0.3 for an early metal's d and 0.7 for a metal's p."}, "notes": ["Our DFT code projects the states on free atoms' orbitals, made orthogonal by Löwdin's method, and our own script averages over energy, so counts and shares are approximate.", "A shell's centre is the mean energy of the middle 80% of its filled states, over all its element's atoms, and its marks are the means around their 10% and 90% points. Its count includes its share of the bonds, so a formally empty shell has one too.", "What a shell has below the lowest energy that is counted, as in the 2s bands of N, O and F, is left out, so its count can be short.", "Energies are from the Fermi level, and states are counted down to −12 eV. A shell may have gaps between its marks, so its centre is a mean and needn't be a level. Weight in a distant band can pull a mark far out, and the centre too.", "Densities of states are of both spins, and are converged to about 5%, except beside narrow peaks and in dips. Those at the Fermi level are averaged over about 0.1 eV, so beside a steep edge they take in its tail.", "The rest of the states lies in shells that aren't named, such as most elements' outer s, or in no orbital, as between the atoms. Most metals' empty p shells aren't projected on, so their neighbours' counts and shares take in part of that weight.", "The empty d shell of Sr is projected on for the shares, and not for the counts.", "The d shells of Sr and La are wide enough to take in part of the neighbours' states, so their weight in the filled states and at the Fermi level can be too high.", "The f shell of La is empty in the free atom, so its count is mixed in from other states, and its weight in the filled states and at the Fermi level depends much on the projection.", "The remaining notes are on the crystal's structure and ground state.", "Without a U, r²SCAN can turn an insulating oxide or halide with moments into a metal.", "r²SCAN can give a metal moments that are too large, or that the real one lacks, and can choose the wrong order."], "caution": "The crystal's structure or ground state is in some doubt; see the notes after the results.", "values": {"filled_shells": {"La 5d": {"electrons_per_atom": 1.2, "centre_eV": -3.09, "lower_mark_eV": -4.3, "upper_mark_eV": -2.1}, "La 4f": {"electrons_per_atom": 0.2, "centre_eV": -2.31, "lower_mark_eV": -3.8, "upper_mark_eV": -1.4}, "Ru 4d": {"electrons_per_atom": 5.9, "centre_eV": -4.02, "lower_mark_eV": -7.3, "upper_mark_eV": -0.4}, "O 2p": {"electrons_per_atom": 5.1, "centre_eV": -3.34, "lower_mark_eV": -6.1, "upper_mark_eV": -1.5}}, "states_at_the_fermi_level_per_eV_per_atom": 0.14, "mean_states_per_eV_per_atom_in_ranges_from_the_fermi_level": {"−1.5 to 0 eV": 0.33, "−0.3 to 0 eV": 0.21, "0 to 0.3 eV": 0.12, "0 to 1.5 eV": 0.15}, "shares_at_the_fermi_level_percent": {"Ru 4d": 65, "O 2p": 29, "Sr 4d": 4, "the rest": 2}, "states_at_the_fermi_level_per_eV_per_atom_of_its_element": {"Sr 4d": 0.026, "La 5d": 0.003, "La 4f": 0.002, "Ru 4d": 0.95, "O 2p": 0.071}}, "structure": {"origin_choice": 2, "cell": {"a": 3.887, "c": 37.934}, "sites": [["Sr", "2c", 0.25, 0.25, 0.0348], ["Sr", "2c", 0.25, 0.25, 0.1326], ["Sr", "2c", 0.25, 0.25, 0.7012], ["Sr", "2c", 0.25, 0.25, 0.798], ["La", "2c", 0.25, 0.25, 0.3717], ["La", "2c", 0.25, 0.25, 0.4626], ["Mg", "2c", 0.25, 0.25, 0.5832], ["Ru", "2c", 0.25, 0.25, 0.251], ["Ru", "2c", 0.25, 0.25, 0.9164], ["O", "2c", 0.25, 0.25, 0.1969], ["O", "2c", 0.25, 0.25, 0.3057], ["O", "2c", 0.25, 0.25, 0.524], ["O", "2c", 0.25, 0.25, 0.6395], ["O", "2c", 0.25, 0.25, 0.8623], ["O", "2c", 0.25, 0.25, 0.9705], ["O", "4f", 0.75, 0.25, 0.0836], ["O", "4f", 0.75, 0.25, 0.2505], ["O", "4f", 0.75, 0.25, 0.4172]], "relaxed_in": "r²SCAN", "starting_structure": "a calculated one from the Materials Project"}, "ground_state": {"method": "r²SCAN", "program": "our DFT code", "energy_above_hull_meV_per_atom": 35, "magnetic_order": "ferromagnetic", "kind_of_order_is_decided_in_this_method": false}, "notes_on_the_results": {"notes": ["Within 1.5 eV of the Fermi level the density of states, per eV and atom and averaged over about 0.1 eV, is highest (0.64) at −1.35 eV. Within 1.5 eV of the Fermi level it is lowest (0.076) at the upper end of that range.", "The remaining notes are on the crystal's structure and ground state.", "The crystal's relaxation began in space group C2/m with 42 atoms in the primitive cell, and ended within 0.03 Å of the higher symmetry of space group P4/nmm.", "The magnetic order is undecided, since the lowest states are too close to rank with confidence.", "The ground state leaves out spin–orbit coupling, which is strong on Ru, and can change or remove the moments, and with them the order and any gap."]}, "run_times": {"this_property": ["Our DFT code, r²SCAN single point with density of states, 2 runs (42 atoms, 243 k-points, 867-point k-mesh for the density of states, spin-polarised): 12 to 15 min each on 16 vCPUs (AMD EPYC).", "Of these, the runs added for the analysis of the shells (methods run: r²SCAN) used 4.0 vCPU-hours.", "Of these, the runs added for the analysis of the Fermi level (methods run: r²SCAN) used 3.3 vCPU-hours.", "A calculation may also rest on runs that weren't added for it."]}}